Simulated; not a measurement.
{"material": "amorphous SiO₂/largely crystalline HfO₂ with an oxide layer of 75% Ce and 25% Dy", "family": "dipole layers between amorphous silica and largely crystalline hafnia", "design": {"dopant": "Ce", "codopant": "Dy", "share": 25}, "added_cations_1e14_per_cm2": {"Ce": 5.44, "Dy": 1.81}, "method": "Learned potentials made this structure. NEP89 quenched the two films, and PET-MAD relaxed them, and then, with every mass set to 25 u, melted the middle of the stack at 5000 K, held it at 3200 K for 4.5 ps, cooled it to 1400 K in 9 ps and then to 100 K, and relaxed it. r²SCAN in our DFT code at 500 eV (PAW, Γ point, dipole correction) then relaxed it for up to 12 steps, towards 0.12 eV/Å. Atoms tagged 0 stayed where the potentials put them, and those tagged 2 moved as one body. The undoped stacks' and crystalline oxides' values were calculated beforehand in our DFT code, with the same PAW files. A threshold shift is the vacuum step of a blank, which is the same stack with a layer of HfO₂, less this stack's. The learned potential is poor for open 4f shells, so it melted Y in place of Dy, and only the DFT relaxation tells the two apart. There Dy is trivalent, with its 4f electrons held in the core, so their levels are left out of the gap.", "check_against_measurements": "This method missed its check: for six elements, differences between mean shifts were 0.32 V off, where 0.25 was allowed and predicting no change gives 0.44. That supports a large change's direction, and not its size. The other quantities are unchecked. No measured shift was compared for Ce. Measured with Dy alone, in other stacks: about −0.25 V from a 1 nm cap, of which an unknown share reached the interface (Van Elshocht et al., Journal of Vacuum Science and Technology B 27, 209, 2009).", "limits": "There is no silicon channel, gate metal or fixed charge, and the layer was put at the interface by hand. The potentials have no explicit long-range electrostatics. PET-MAD's energies favour large dipoles more than r²SCAN's do, so it probably exaggerates differences between layers. The slab's free faces can set its gap. The melt's height is fixed by an assumed volume for each oxide, which the added thickness mostly repeats.", "note": "This is one small glass. Its step scatters from glass to glass by 0.6 to 1.2 V, depending on the layer, so only the mean of many is a prediction. A state's shares are as our DFT code divides it among the atoms, and another division would give other shares.", "caution": "Some of these results are doubtful; see the notes after them.", "zero_of_the_shifts": "The blank only adds HfO₂ to HfO₂, which should shift nothing, yet its vacuum step lies 0.26 ± 0.05 V from that of the stack with no layer, for an unknown cause. So the zero of these shifts is unsure by about that much, and those from the blank were mostly more negative than the measured ones.", "threshold_shift_of_all_cells_V": {"mean": -0.391, "standard_error": 0.057, "cells": 126, "mean_from_the_stack_with_no_layer": -0.13}, "r2SCAN": {"vacuum_step_hafnia_less_silica_eV": -1.661, "slab_gap_eV": 1.346, "highest_filled_state_shares": {"Si": 0.01, "O": 0.95, "Hf": 0.02, "Ce": 0.01, "Dy": 0.01}, "lowest_empty_state_shares": {"Si": 0.0, "O": 0.03, "Hf": 0.0, "Ce": 0.97, "Dy": 0.0}, "threshold_shift_V": -0.644, "largest_force_left_eV_per_angstrom": 0.093, "dopants": {"Ce": {"effective_coordination_number": 4.43, "oxygen_bond_angstrom": 2.19, "share_of_its_oxygens_on_Si": 0.69, "share_of_its_oxygens_on_Hf": 0.31}, "Dy": {"effective_coordination_number": 6.09, "oxygen_bond_angstrom": 2.314, "share_of_its_oxygens_on_Si": 0.42, "share_of_its_oxygens_on_Hf": 0.5}}, "Si_O_Si_bridges": 36, "oxygens_on_one_Si": 24, "O_O_bonds": 0}, "structure_from_the_learned_potentials": {"cell_angstrom": [10.5, 10.5, 30.0], "elements": "Si O Si Si Si O O Si O O Si O O O O O Si O Si O O O O Si O Si Si O O O O Si O O O Si Si Si O O O Si Si Si Si O Si O O O O O O Si O O Si O O O O O O O O O Si O O Si O O Hf Hf O O O O Hf O Hf O O O O O O O Hf O O O O Hf Hf O O O Hf Hf O O Hf Hf O O O Hf O O O O O O O Hf Hf O Hf O O O O O O O O Hf O Hf O Hf Hf O O Hf O Hf O Hf O Hf Hf O O O O O O O O Ce O Dy O O Dy O Ce O O Ce Ce Ce O O Ce", "tags": "00010100000110000111010101100011010000111011011010101100001101001110101121222121112211121121222212212221221122112221221111221112121121122122111111111111111111111111111", "positions_angstrom": [[4.517, 4.554, 6.439], [3.075, 4.313, 7.133], [4.161, 9.939, 6.457], [10.331, 7.767, 12.018], [8.043, 7.101, 6.522], [4.373, 0.544, 10.435], [4.951, 3.144, 5.783], [3.866, 0.668, 8.937], [1.1, 3.578, 8.799], [8.564, 9.489, 8.888], [5.426, 1.963, 6.8], [8.102, 10.201, 11.405], [9.848, 4.121, 13.276], [9.339, 2.092, 8.528], [1.422, 2.11, 6.692], [8.844, 5.83, 5.926], [1.598, 0.598, 7.273], [7.976, 7.97, 15.084], [4.704, 1.303, 11.861], [6.641, 8.494, 10.179], [9.036, 8.365, 6.584], [4.919, 4.223, 14.048], [6.899, 2.22, 7.365], [9.286, 4.102, 14.842], [2.257, 0.732, 8.751], [9.356, 7.158, 14.819], [8.156, 8.988, 10.349], [7.51, 6.721, 8.02], [4.508, 1.939, 8.154], [8.569, 0.456, 6.631], [2.001, 5.092, 13.429], [2.336, 6.469, 12.657], [5.689, 4.797, 7.546], [9.682, 4.134, 18.218], [2.621, 10.382, 6.237], [6.006, 6.187, 8.318], [9.541, 4.578, 6.641], [8.461, 1.982, 7.146], [5.38, 1.91, 15.443], [5.598, 5.978, 9.87], [9.241, 7.882, 10.82], [9.264, 9.726, 7.421], [4.591, 3.322, 15.358], [5.756, 3.315, 17.832], [1.624, 3.633, 7.246], [2.494, 7.623, 13.812], [7.65, 0.924, 12.324], [5.227, 0.574, 5.985], [9.206, 5.616, 15.384], [0.638, 4.596, 6.382], [7.484, 4.385, 11.954], [5.017, 7.252, 7.598], [1.107, 6.818, 11.632], [5.506, 7.939, 17.635], [9.304, 4.631, 8.275], [4.519, 5.859, 5.448], [5.155, 7.275, 5.971], [0.322, 10.137, 7.465], [9.597, 7.012, 13.243], [4.708, 7.739, 16.255], [6.736, 7.377, 5.587], [5.004, 4.173, 16.697], [4.384, 8.617, 5.55], [4.37, 9.854, 8.096], [8.795, 2.03, 12.24], [9.818, 3.759, 10.705], [8.896, 3.62, 12.03], [8.979, 3.137, 6.124], [4.404, 0.217, 13.004], [10.008, 3.449, 9.16], [1.454, 1.327, 13.044], [7.983, 3.195, 14.838], [3.692, 2.965, 23.031], [9.024, 3.927, 20.148], [8.936, 1.554, 22.546], [3.695, 1.592, 24.506], [1.945, 4.083, 22.729], [1.681, 5.844, 16.669], [0.194, 2.968, 23.027], [3.082, 0.35, 19.679], [5.512, 2.148, 20.357], [5.74, 4.112, 19.272], [5.441, 1.554, 22.545], [3.69, 6.852, 24.477], [10.318, 5.546, 20.434], [3.005, 8.864, 11.32], [6.294, 1.683, 11.783], [1.948, 9.339, 22.717], [2.056, 5.495, 20.766], [9.751, 7.133, 18.304], [7.193, 4.413, 24.55], [1.819, 4.088, 19.367], [3.69, 4.41, 24.552], [0.196, 8.222, 22.998], [5.441, 5.561, 24.115], [8.941, 4.08, 22.735], [2.906, 9.998, 15.495], [3.699, 9.648, 24.536], [8.946, 0.298, 24.123], [1.868, 9.061, 19.912], [5.441, 4.08, 22.74], [0.195, 4.413, 24.544], [7.196, 8.219, 23.002], [0.625, 5.637, 18.22], [0.192, 6.852, 24.469], [5.438, 6.808, 22.523], [3.653, 2.67, 20.947], [9.009, 7.308, 20.142], [5.45, 9.337, 22.72], [1.945, 6.812, 22.519], [9.067, 1.887, 19.221], [3.951, 5.374, 21.0], [7.19, 1.594, 24.507], [0.197, 9.65, 24.536], [0.195, 1.594, 24.497], [9.112, 0.448, 20.509], [3.697, 8.22, 22.999], [7.19, 6.853, 24.478], [5.731, 5.91, 20.396], [5.015, 9.436, 18.237], [7.769, 5.573, 20.214], [7.292, 2.944, 20.97], [8.937, 6.809, 22.52], [7.2, 9.649, 24.541], [1.917, 6.902, 19.403], [6.466, 0.371, 20.357], [1.998, 9.18, 17.928], [1.944, 5.561, 24.108], [5.731, 7.968, 12.838], [7.19, 2.966, 23.033], [1.375, 1.726, 18.067], [7.318, 1.479, 15.708], [8.943, 5.56, 24.11], [0.186, 8.229, 20.932], [8.78, 9.373, 19.424], [5.448, 0.298, 24.124], [1.949, 1.556, 22.544], [10.08, 2.264, 17.432], [8.945, 9.338, 22.718], [1.948, 0.298, 24.122], [0.14, 2.886, 20.993], [1.859, 2.017, 20.117], [5.433, 9.194, 20.179], [3.655, 8.558, 20.904], [9.121, 0.758, 16.581], [3.73, 6.163, 11.849], [10.474, 3.279, 15.642], [0.588, 0.269, 20.369], [3.964, 2.745, 11.917], [7.187, 2.722, 17.397], [7.084, 7.776, 17.733], [6.044, 8.985, 14.51], [6.722, 10.058, 16.191], [8.739, 8.961, 17.078], [5.038, 7.103, 19.01], [4.884, 1.995, 18.371], [2.279, 7.769, 16.067], [6.936, 7.968, 20.838], [3.286, 0.453, 17.311], [7.386, 0.432, 13.835], [10.448, 8.021, 15.66], [4.728, 8.012, 10.772], [1.681, 3.131, 13.861], [2.268, 9.848, 13.14], [0.343, 9.221, 12.482], [3.046, 2.817, 15.492], [5.339, 4.514, 11.991]]}, "structure_after_r2SCAN": {"cell_angstrom": [10.5, 10.5, 30.0], "elements": "Si O Si Si Si O O Si O O Si O O O O O Si O Si O O O O Si O Si Si O O O O Si O O O Si Si Si O O O Si Si Si Si O Si O O O O O O Si O O Si O O O O O O O O O Si O O Si O O Hf Hf O O O O Hf O Hf O O O O O O O Hf O O O O Hf Hf O O O Hf Hf O O Hf Hf O O O Hf O O O O O O O Hf Hf O Hf O O O O O O O O Hf O Hf O Hf Hf O O Hf O Hf O Hf O Hf Hf O O O O O O O O Ce O Dy O O Dy O Ce O O Ce Ce Ce O O Ce", "tags": "00010100000110000111010101100011010000111011011010101100001101001110101121222121112211121121222212212221221122112221221111221112121121122122111111111111111111111111111", "positions_angstrom": [[4.517, 4.554, 6.439], [3.075, 4.313, 7.133], [4.161, 9.939, 6.457], [10.206, 7.734, 12.025], [8.043, 7.101, 6.522], [4.385, 0.43, 10.415], [4.951, 3.144, 5.783], [3.866, 0.668, 8.937], [1.1, 3.578, 8.799], [8.564, 9.489, 8.888], [5.426, 1.963, 6.8], [8.096, 10.088, 11.448], [9.618, 4.117, 13.297], [9.339, 2.092, 8.528], [1.422, 2.11, 6.692], [8.844, 5.83, 5.926], [1.598, 0.598, 7.273], [7.71, 7.952, 15.026], [4.709, 1.263, 11.798], [6.572, 8.501, 10.109], [9.036, 8.365, 6.584], [4.737, 4.099, 13.939], [6.899, 2.22, 7.365], [8.952, 4.08, 14.828], [2.257, 0.732, 8.751], [9.088, 7.133, 14.787], [8.099, 8.937, 10.316], [7.51, 6.721, 8.02], [4.508, 1.939, 8.154], [8.569, 0.456, 6.631], [1.932, 5.064, 13.393], [2.241, 6.47, 12.658], [5.689, 4.797, 7.546], [9.44, 4.131, 18.268], [2.621, 10.382, 6.237], [6.006, 6.187, 8.318], [9.541, 4.578, 6.641], [8.461, 1.982, 7.146], [5.155, 1.824, 15.424], [5.555, 5.976, 9.864], [9.167, 7.809, 10.782], [9.264, 9.726, 7.421], [4.411, 3.26, 15.287], [5.571, 3.309, 17.779], [1.624, 3.633, 7.246], [2.379, 7.633, 13.806], [7.634, 0.821, 12.344], [5.227, 0.574, 5.985], [8.858, 5.598, 15.349], [0.638, 4.596, 6.382], [7.361, 4.259, 11.832], [5.017, 7.252, 7.598], [0.994, 6.8, 11.655], [5.213, 7.947, 17.62], [9.304, 4.631, 8.275], [4.519, 5.859, 5.448], [5.155, 7.275, 5.971], [0.322, 10.137, 7.465], [9.431, 6.979, 13.23], [4.394, 7.764, 16.25], [6.736, 7.377, 5.587], [4.86, 4.143, 16.597], [4.384, 8.617, 5.55], [4.37, 9.854, 8.096], [8.771, 1.948, 12.263], [9.777, 3.707, 10.716], [8.787, 3.54, 11.99], [8.979, 3.137, 6.124], [4.294, 0.273, 12.992], [10.008, 3.449, 9.16], [1.417, 1.448, 13.004], [7.663, 3.16, 14.75], [3.44, 2.984, 23.027], [8.773, 3.937, 20.186], [8.683, 1.573, 22.541], [3.442, 1.611, 24.501], [1.692, 4.101, 22.724], [1.375, 5.836, 16.628], [-0.059, 2.987, 23.022], [2.823, 0.374, 19.609], [5.262, 2.17, 20.326], [5.529, 4.138, 19.2], [5.188, 1.573, 22.541], [3.437, 6.871, 24.472], [10.076, 5.56, 20.445], [2.862, 8.9, 11.303], [6.302, 1.543, 11.745], [1.695, 9.358, 22.713], [1.821, 5.523, 20.766], [9.484, 7.121, 18.306], [6.94, 4.432, 24.545], [1.588, 4.106, 19.376], [3.436, 4.429, 24.547], [-0.057, 8.241, 22.993], [5.188, 5.579, 24.11], [8.688, 4.098, 22.73], [2.612, 10.037, 15.46], [3.446, 9.667, 24.531], [8.693, 0.317, 24.118], [1.615, 9.073, 19.882], [5.188, 4.099, 22.735], [-0.058, 4.432, 24.54], [6.943, 8.238, 22.997], [0.37, 5.639, 18.215], [-0.061, 6.871, 24.465], [5.186, 6.826, 22.519], [3.407, 2.664, 20.933], [8.761, 7.305, 20.146], [5.197, 9.356, 22.716], [1.692, 6.831, 22.514], [8.793, 1.865, 19.281], [3.717, 5.36, 20.998], [6.937, 1.613, 24.502], [-0.056, 9.669, 24.531], [-0.058, 1.612, 24.492], [8.89, 0.397, 20.536], [3.444, 8.239, 22.994], [6.937, 6.872, 24.473], [5.487, 5.904, 20.365], [4.74, 9.443, 18.233], [7.526, 5.581, 20.243], [7.01, 2.984, 20.97], [8.684, 6.828, 22.515], [6.947, 9.668, 24.536], [1.662, 6.916, 19.39], [6.172, 0.38, 20.349], [1.726, 9.185, 17.891], [1.692, 5.579, 24.103], [5.536, 8.029, 12.744], [6.937, 2.985, 23.028], [1.084, 1.737, 18.05], [7.107, 1.419, 15.686], [8.69, 5.579, 24.106], [-0.068, 8.257, 20.924], [8.522, 9.372, 19.404], [5.195, 0.317, 24.12], [1.696, 1.575, 22.539], [9.758, 2.245, 17.491], [8.692, 9.356, 22.714], [1.695, 0.317, 24.117], [-0.093, 2.905, 20.991], [1.609, 2.052, 20.093], [5.186, 9.192, 20.17], [3.395, 8.598, 20.894], [8.879, 0.714, 16.596], [3.625, 6.192, 11.819], [10.108, 3.268, 15.687], [0.358, 0.276, 20.363], [4.042, 2.73, 11.639], [7.01, 2.702, 17.365], [6.789, 7.766, 17.698], [5.796, 8.982, 14.489], [6.476, 10.032, 16.195], [8.469, 8.934, 17.054], [4.768, 7.107, 19.003], [4.679, 2.008, 18.331], [1.984, 7.774, 16.026], [6.691, 7.982, 20.834], [3.023, 0.453, 17.289], [7.301, 0.361, 13.856], [10.168, 7.977, 15.664], [4.621, 8.073, 10.729], [1.354, 3.189, 13.998], [2.12, 9.911, 13.082], [0.197, 9.189, 12.517], [2.849, 2.822, 15.486], [5.207, 4.534, 11.886]]}, "notes_on_the_results": {"known_limit": "Where our DFT code holds a lanthanide's 4f shell in the core, it uses pslibrary's PAW files with an added f projector. That projector was set by agreement with VASP, so a repeat in VASP isn't wholly independent. "}, "run_times": ["melt and quench of 2 cells with the learned potential PET-MAD, 64 runs (167 atoms): 2,269 to 6,037 s each on 4 vCPUs (AMD EPYC, Intel Xeon).", "r²SCAN relaxation in our DFT code, 127 runs (167 atoms): 453 to 4,989 s each on 16 vCPUs (AMD EPYC, Intel Xeon).", "HSE06 single point in our DFT code, 4 runs (167 atoms): 740 to 1,771 s each on 16 vCPUs (Intel Xeon).", "r²SCAN relaxation in our DFT code, with no result as it passed its time limit: 21,604 s on 16 vCPUs (Intel Xeon)."]}